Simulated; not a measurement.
{"formula": "Mg2Ge", "space_group": "Fm-3m", "property": "Raman spectrum", "method": {"name": "harmonic modes at Γ, from force constants, Born charges and Raman tensors by perturbation theory in r²SCAN, with Placzek's formula for a powder's areas at 532 nm and 300 K, off resonance", "program": "The DFT code, with our own scripts for the modes, their symmetries and their areas", "known_error": "In our tests on 40 insulators, half of 110 measured Raman lines were met within 1.4%, and nine in ten within 7%; the line of largest area was the one that is measured strongest in 8 of 10 crystals (whose spectra we took from memory), and no efficiency was set against a measured one."}, "caution": "Some of these results are doubtful; see the notes after them.", "structure": {"cell": {"a": 6.367}, "sites": [["Mg", "8c", 0.25, 0.25, 0.25], ["Ge", "4a", 0, 0, 0]], "relaxed_in": "r²SCAN", "starting_structure": "a measured one from the Crystallography Open Database"}, "values": {"lines_allowed_by_symmetry": 1, "strongest_line_cm-1": 262, "strongest_line_percent_of_area": 100, "strongest_line_efficiency_1e-9_per_cm_per_sr": 130, "total_efficiency_1e-9_per_cm_per_sr": 130, "lines": [{"frequency_cm-1": 262, "symmetry": "T2g", "area_percent_of_strongest": 100, "kinetic_energy_and_motion": "Mg 100%"}], "optical_modes_by_where_symmetry_allows_them": {"Raman": "T2g", "infrared": "T1u"}, "mean_electronic_permittivity": 13.03}, "measured": ["Measured: electronic permittivity 13.9."], "ground_state": {"method": "r²SCAN", "program": "dft", "energy_above_hull_meV_per_atom": 0, "magnetic_order": "none"}, "notes_on_the_results": {"notes": ["With a least direct gap of only 1.67 eV in r²SCAN, the Raman strengths are rough, and in our test a gap of 1.2 eV gave ZnO the wrong strongest line. They grow fast as a gap narrows, so any error in the gap shows in them, and a laser of 2.33 eV that is near the real gap, or above it, gives other strengths, by resonance.", "A separate calculation of its harmonic spectrum, by frozen waves, found no imaginary mode at its own wavevectors.", "The remaining notes are on the crystal's structure and ground state.", "In r²SCAN, a gap as narrow as this crystal's is often half the real one, or less."]}, "run_times": {"this_property": ["r²SCAN DFPT Γ-point phonons, permittivity and Born charges with their ground state (3 atoms, 6×6×6 k-mesh, 8×8×8 k-mesh for the field's response in a reduced basis): 43 s on 4 vCPUs (Intel Xeon).", "r²SCAN DFPT Raman tensors and χ⁽²⁾ with their ground state, 2 runs (3 atoms): 88 s (7×7×7 k-mesh, 10×10×10 k-mesh for the field's response in a reduced basis) and 2.0 min (5×5×5 k-mesh, 8×8×8 k-mesh for the field's response in a reduced basis) on 16 vCPUs.", "Together these used 59 vCPU-minutes."]}}